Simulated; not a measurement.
{"formula": "Ca2LuSbO6", "space_group": "C2/m", "property": "refractive index and optical absorption", "method": {"name": "r²SCAN by independent particles, moved to HSE06's gap, without excitons, local fields, phonons or spin–orbit coupling", "program": "dft", "known_error": "In our tests on 54 crystals with direct gaps over 1.2 eV, it missed the refractive index measured below the gap by 3% on average, while Abbe numbers were about a quarter too high, and absorption near the edge was often only half the measured."}, "notes": ["If p, d or f levels of Sb form a band edge, spin–orbit coupling mixes them, which can shrink the spread between polarisations.", "r²SCAN puts lutetium's filled 4f level too high, so it may form the valence top here or mix into it, where a real crystal's doesn't.", "The remaining notes are on the crystal's structure and ground state.", "The gap in r²SCAN is typically 20 to 30% too narrow, by our tests.", "With spin–orbit coupling a gap in r²SCAN is usually too narrow, so it needn't be nearer the real one than the gap without."], "values": {"refractive_index_at_long_wavelengths": 1.88, "electronic_permittivity": 3.53, "refractive_index_at_589_nm": 1.9, "refractive_index_at_589_nm_by_polarisation": {"along b": 1.9, "nearly perpendicular to the bc plane": 1.9, "at 3° from c": 1.92}, "birefringence_at_long_wavelengths": 0.02, "birefringence_at_589_nm": 0.02, "abbe_number": 47, "onset_of_direct_absorption_at_1_per_μm_eV": 5.73, "onset_above_band_gap_eV": 0.19, "onset_of_direct_absorption_at_10_per_μm_eV": 6.31, "direct_absorption_at_589_nm_per_μm": 0, "efficiency_of_an_ideal_solar_cell_0.5_μm_thick_by_direct_absorption_percent": 0.0}, "structure": {"cell": {"a": 9.731, "b": 5.717, "c": 5.66, "beta": 124.58}, "sites": [["Ca", "4i", 0.2476, 0, 0.7235], ["Lu", "2a", 0, 0, 0], ["Sb", "2d", 0, 0.5, 0.5], ["O", "4i", 0.2654, 0, 0.1518], ["O", "8j", 0.0636, 0.2588, 0.328]], "relaxed_in": "r²SCAN", "starting_structure": "a calculated one from the Open Quantum Materials Database"}, "ground_state": {"method": "r²SCAN", "program": "dft", "energy_above_hull_meV_per_atom": 28, "magnetic_order": "none"}, "notes_on_the_results": {"notes": ["Every transition is moved up by 1.14 eV, which makes the least direct gap 5.64 eV, as in HSE06. The band gap in HSE06 is 5.53 eV, and without phonons nothing is absorbed between the two.", "The transition across r²SCAN's least direct gap, at Γ, is allowed: its Kane energy 2|p|²/m is 1.71 eV, as a mean over polarisations. Another strong transition lies only 0.14 eV higher, and isn't counted.", "Some polarisation reaches 1 per μm at 5.65 eV, and at 5.95 eV all of them do, a spread of 0.30 eV. The first polarisation lies along b and the last at 7° from c, 90° apart.", "Up to 13 eV, the mean ε₂, smoothed by 0.1 eV, has peaks of 2.0 at 6.8 eV, 5.6 at 8.6 eV and 5.0 at 10.2 eV.", "The onsets share the error of HSE06's gap. In our tests on crystals other than halides to which it gave 4 to 6 eV, HSE06 missed 14 measured band gaps by 0.4 eV on average, nearly always too narrow, and 28 edges of absorption by as much, either way.", "The remaining notes are on the crystal's structure and ground state.", "The crystal lies 28 meV per atom above another structure of this formula, one from our own calculations in space group P2_1/c."]}, "run_times": {"this_property": ["HSE06 single point with band energies (10 atoms, 48 k-points, bands at 4 k-points): 15 s on 16 vCPUs (Intel Xeon).", "r²SCAN single point with independent-particle optics (10 atoms, 5×5×5 k-mesh, 93 bands, k·p interpolation between the k-points): 52 s on 4 vCPUs (Intel Xeon).", "r²SCAN single point with independent-particle optics (10 atoms, 5×5×5 k-mesh, 1 k-point for the optics, 34 empty bands): 20 s on 4 vCPUs (Intel Xeon).", "Together these used 8.8 vCPU-minutes."]}}